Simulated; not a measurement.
{"formula": "C13H8Br2O", "space_group": "Ccc2", "property": "effective masses", "method": {"name": "r²SCAN+rVV10 without spin–orbit coupling or phonons, as the bare bands' conductivity masses, averaged over each edge's carriers at 300 K", "program": "The DFT code and BoltzTraP2 26.3.1"}, "notes": ["A carrier's mass is the harmonic mean over directions.", "The distance to the next band is the least at one k-point, among the states within 0.1 eV of the edge.", "A density-of-states mass gives the effective density of states at 300 K, and can lie under the conductivity mass where a band isn't parabolic.", "Coordinates of k are in the reciprocal axes of the conventional cell.", "The remaining notes are on the crystal's structure and ground state.", "In a crystal of molecules, the gap in r²SCAN+rVV10 was typically 35 to 45% narrower than by G₀W₀ in our tests."], "structure": {"cell": {"a": 7.034, "b": 26.557, "c": 5.964}, "sites": [["C", "4c", 0.25, 0.25, 0], ["C", "8d", 0.1663, 0.1486, 0.4367], ["C", "8d", 0.1762, 0.1956, 0.3367], ["C", "8d", 0.1778, 0.3413, 0.0099], ["C", "8d", 0.1859, 0.3885, 0.1079], ["C", "8d", 0.2354, 0.1071, 0.3213], ["C", "8d", 0.2464, 0.2987, 0.1226], ["H", "8d", 0.1049, 0.1444, 0.602], ["H", "8d", 0.1184, 0.3367, 0.8434], ["H", "8d", 0.1199, 0.2276, 0.4266], ["H", "8d", 0.1324, 0.4214, 0.0206], ["O", "4c", 0.25, 0.25, 0.7941], ["Br", "8d", 0.2213, 0.0433, 0.4631]], "relaxed_in": "r²SCAN+rVV10", "starting_structure": "a measured one from the Crystallography Open Database"}, "values": {"electron_mass_mₑ": 7.1, "electron_masses_by_direction_mₑ": {"along b": 4.6, "along a": 9.5, "along c": 9.9}, "electron_density_of_states_mass_mₑ": 5.3, "effective_density_of_conduction_states_at_300_K_per_cm3": 3.1e+20, "conduction_bottom_at": "zone-boundary point k = (0, 1, 0)", "distance_to_the_next_conduction_band_eV": 0.03, "hole_mass_mₑ": 12, "hole_masses_by_direction_mₑ": {"along b": 5.0, "along a": 31, "along c": 39}, "hole_density_of_states_mass_mₑ": 8.4, "effective_density_of_valence_states_at_300_K_per_cm3": 6.1e+20, "valence_top_at": "Γ", "distance_to_the_next_valence_band_eV": 0.0}, "ground_state": {"method": "r²SCAN+rVV10", "program": "dft", "energy_above_hull_meV_per_atom": 218, "magnetic_order": "none"}, "notes_on_the_results": {"on_the_method": {"known_error": "We have no test on crystals of molecules or on bands as narrow as its electrons' and holes', whose masses depend strongly on the functional, and whose real carriers often hop as small polarons."}}, "run_times": {"this_property": ["r²SCAN+rVV10 single point with band energies, 5 runs (48 atoms, 24 k-points): from 23 s (bands at 28 k-points) to 1.8 min (bands at 320 k-points) on 16 vCPUs (AMD EPYC), summing to 5.3 min.", "BoltzTraP2, band interpolation and Boltzmann transport (48 atoms, 8 bands, 364 irreducible k-points): 6 s on 4 vCPUs (AMD EPYC).", "Together these used 85 vCPU-minutes."]}}